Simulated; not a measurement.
{"formula": "Pa3Sb4", "space_group": "I-43d", "property": "phonon-limited electrical resistivity", "method": {"name": "An attempt at harmonic phonons and their coupling to each spin's electrons by linear response in PBEsol, without spin–orbit coupling", "program": "dft", "known_error": "It leaves out magnons and disorder of the spins, and in our tests it gave 0.24 to 0.79 times the measured resistivities of seven magnets that are ordered at 300 K, and Fe's current a polarisation of 21%, against 77% measured in a film (arXiv:2412.20531), but no crystal in those tests has f electrons among its bands."}, "notes": ["It's in PBEsol since we don't run r²SCAN's linear response on magnets.", "The remaining notes are on the crystal's structure and ground state.", "Few compounds of Pa have been made, so a missing competing phase is likelier than usual.", "A partly filled 5f shell has several states in r²SCAN, and a calculation can end in one that is up to 0.1 eV per atom above the lowest, with another gap and another ranking of the magnetic orders. In our tests, r²SCAN's volumes for metals with moments on uranium, plutonium or americium ran from 6% too small to 15% too large.", "The ground state's moments on protactinium are the spins alone, without the orbital moments that spin–orbit coupling brings. The real moments on protactinium, and their order, may be quite different, and in many such metals they vanish.", "DFT can miss strong correlation in the 5f bands of protactinium, so the real states at the Fermi level may be quite different.", "r²SCAN+rVV10 can give a metal moments that are too large, or that the real one lacks, and can choose the wrong order."], "caution": "The crystal's structure or ground state is in some doubt; see the notes after the results.", "structure": {"cell": {"a": 9.157}, "sites": [["Pa", "12a", 0.375, 0, 0.25], ["Sb", "16c", 0.0793, 0.0793, 0.0793]], "relaxed_in": "r²SCAN+rVV10", "starting_structure": "a calculated one from the Materials Project"}, "values": {"resistivity_300K_microohm_cm": null}, "ground_state": {"method": "r²SCAN+rVV10", "program": "dft", "energy_above_hull_meV_per_atom": 0, "magnetic_order": "ferromagnetic"}, "notes_on_the_results": {"notes": ["No value is given. PBEsol loses its moments, so the response would be of another state than the ground state's. Either state may be the real one. PBEsol treats the f electrons of Pa as ordinary band electrons, which is wrong where they are nearly localised.", "The remaining notes are on the crystal's structure and ground state.", "Spin–orbit coupling takes the ground state's density of states at the Fermi level from 1.41 to 1.78 per eV per atom. So large a change may come from a sharp peak, and is then unreliable."]}, "run_times": {"this_property": ["PBEsol single point, 3 runs (14 atoms): from 30 s (3×3×3 k-mesh, spin-polarised) to 97 s (7×7×7 k-mesh, spin-polarised) on 4 vCPUs (Intel Xeon), summing to 2.8 min.", "PBEsol relaxation (14 atoms, 5×5×5 k-mesh, spin-polarised, 5 steps): 54 s on 16 vCPUs (Intel Xeon).", "Together these used 26 vCPU-minutes."]}}